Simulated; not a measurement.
{"formula": "Zn2SnSiP4", "space_group": "I-4", "property": "phonon spectrum", "method": {"name": "harmonic phonons by finite displacements in r²SCAN", "program": "The DFT code for the forces and phonopy 4.13 for the interpolation, with our own scripts for the force constants and sums", "known_error": "In our tests of r²SCAN on insulators without moments, the highest optical frequency at Γ, without any longitudinal shift, was typically 1.3% from the measured one (91 crystals) and the entropy at 298 K 1.2% (62), with nine in ten within about 6 and 4%, but one soft polar mode was 30% too low."}, "notes": ["The force constants are from frozen waves at 4 distinct wavevectors, on a superlattice that is at least 11 Å across.", "The LO–TO splitting is from Born charges and ε∞ found by perturbation theory with r²SCAN.", "The optical frequencies at Γ are without the shift of the longitudinal modes.", "The sums over the modes are given whether or not the crystal survives to each temperature, and leave out anharmonicity and thermal expansion.", "An instability between the calculated wavevectors could be missed, as could a weak one to a uniform strain.", "The Debye temperature is that of a Debye spectrum with the same mean frequency, and can lie far from the usual one, which rests on the sound waves.", "The dispersion's lines are in the reciprocal axes of the conventional cell, and run from Γ up to the wave that doubles the primitive cell. A point with * is interpolated, which is least sure for the lowest branches, and can make a real mode imaginary. At ζ = 0 the longitudinal modes have their shift for that direction.", "Wavevectors q are in the reciprocal axes of the conventional cell.", "The values leave out spin–orbit coupling.", "The remaining notes are on the crystal's structure and ground state.", "The gap in r²SCAN is typically 20 to 30% too narrow, by our tests."], "structure": {"cell": {"a": 5.512, "c": 10.9}, "sites": [["Zn", "2a", 0, 0, 0], ["Zn", "2c", 0, 0.5, 0.25], ["Sn", "2b", 0, 0, 0.5], ["Si", "2d", 0, 0.5, 0.75], ["P", "8g", 0.2284, 0.2482, 0.8667]], "relaxed_in": "r²SCAN", "starting_structure": "a calculated one from the Open Quantum Materials Database"}, "values": {"has_imaginary_modes": false, "highest_frequency_cm-1": 476, "optical_frequencies_at_gamma_cm-1": [97, 97, 109, 133, 139, 139, 221, 221, 265, 312, 317, 317, 320, 328, 344, 344, 364, 378, 457, 459, 459], "highest_longitudinal_frequency_at_gamma_cm-1": 475, "frequencies_at_zone_boundary_cm-1": {"q = (1/2, 1/2, 0)": [71, 75, 76, 88, 88, 104, 124, 130, 174, 211, 239, 246, 303, 314, 317, 322, 333, 346, 358, 372, 373, 461, 463, 470], "q = (0, 0, 1)": [77, 77, 88, 88, 90, 112, 116, 116, 146, 212, 241, 241, 312, 312, 317, 337, 345, 345, 348, 358, 377, 467, 467, 472], "q = (1/2, 0, 1/2)": [82, 90, 95, 97, 104, 117, 136, 139, 157, 200, 221, 236, 301, 306, 324, 328, 332, 344, 356, 371, 374, 444, 471, 474]}, "dispersion_cm-1": {"(ζ, 0, 0)": {"ζ = 0": [0, 0, 0, 97, 97, 109, 133, 139, 139, 221, 227, 265, 312, 317, 319, 320, 328, 344, 354, 364, 378, 457, 459, 475], "ζ = 1/4*": [50, 57, 77, 98, 105, 108, 125, 136, 146, 218, 220, 257, 305, 312, 320, 326, 331, 344, 351, 369, 377, 449, 465, 475], "ζ = 1/2*": [82, 88, 94, 94, 109, 119, 134, 139, 153, 205, 218, 238, 299, 306, 326, 328, 332, 345, 355, 371, 373, 444, 471, 474], "ζ = 3/4*": [83, 87, 93, 95, 98, 114, 119, 125, 155, 215, 226, 235, 305, 307, 324, 332, 337, 346, 353, 365, 374, 456, 470, 473], "ζ = 1": [77, 77, 88, 88, 90, 112, 116, 116, 146, 212, 241, 241, 312, 312, 317, 337, 345, 345, 348, 358, 377, 467, 467, 472]}, "(ζ, ζ, 0)": {"ζ = 0": [0, 0, 0, 97, 97, 109, 133, 139, 139, 221, 227, 265, 312, 317, 319, 320, 328, 344, 354, 364, 378, 457, 459, 475], "ζ = 1/8*": [33, 40, 61, 96, 105, 107, 126, 134, 147, 219, 224, 261, 309, 315, 319, 322, 332, 344, 352, 367, 378, 454, 460, 476], "ζ = 1/4*": [59, 77, 90, 100, 102, 106, 122, 127, 155, 206, 230, 253, 303, 311, 320, 324, 334, 342, 356, 369, 376, 451, 464, 474], "ζ = 3/8*": [74, 80, 85, 89, 99, 106, 117, 131, 166, 208, 237, 248, 302, 312, 319, 326, 332, 343, 364, 366, 374, 456, 467, 469], "ζ = 1/2": [71, 75, 76, 88, 88, 104, 124, 130, 174, 211, 239, 246, 303, 314, 317, 322, 333, 346, 358, 372, 373, 461, 463, 470]}, "(0, 0, ζ)": {"ζ = 0": [0, 0, 0, 97, 97, 110, 133, 139, 139, 221, 221, 270, 312, 317, 317, 320, 340, 344, 344, 364, 378, 459, 459, 473], "ζ = 1/4*": [25, 25, 43, 97, 97, 107, 132, 135, 135, 225, 225, 263, 314, 316, 316, 321, 341, 344, 344, 366, 377, 460, 460, 473], "ζ = 1/2*": [49, 49, 82, 96, 96, 101, 127, 127, 130, 233, 233, 246, 314, 314, 316, 325, 343, 345, 345, 368, 375, 463, 463, 473], "ζ = 3/4*": [68, 68, 91, 91, 93, 108, 119, 119, 135, 224, 239, 239, 312, 312, 316, 333, 345, 345, 346, 363, 376, 466, 466, 472], "ζ = 1": [77, 77, 88, 88, 90, 112, 116, 116, 146, 212, 241, 241, 312, 312, 317, 337, 345, 345, 348, 358, 377, 467, 467, 472]}}, "density_of_states": {"bin_width_cm-1": 25, "percent_of_modes": [0, 1, 3, 14, 10, 7, 3, 0, 5, 6, 1, 0, 13, 12, 11, 1, 0, 1, 11, 0]}, "mean_frequency_cm-1": 253, "mean_frequency_by_element_cm-1": {"Zn": 151, "Sn": 142, "Si": 351, "P": 307}, "debye_temperature_of_the_mean_frequency_K": 485, "widest_gap_cm-1": 66, "branch_groups": [{"branches": 9, "range_cm-1": [0, 179], "kinetic_energy_percent": {"Zn": 50, "Sn": 26, "P": 19}}, {"branches": 3, "range_cm-1": [200, 270], "kinetic_energy_percent": {"P": 40, "Si": 27, "Zn": 26}}, {"branches": 9, "range_cm-1": [299, 378], "kinetic_energy_percent": {"P": 87}}, {"branches": 3, "range_cm-1": [444, 476], "kinetic_energy_percent": {"Si": 57, "P": 42}}], "zero_point_energy_meV_per_atom": 47.0, "vibrational_free_energy_meV_per_atom": {"50 K": 47, "100 K": 44, "200 K": 31, "298 K": 8, "600 K": -101, "1000 K": -304}, "vibrational_entropy_J_per_K_mol_atoms": {"50 K": 2.3, "100 K": 7.7, "200 K": 18.0, "298 K": 26.0, "600 K": 42.1, "1000 K": 54.6}, "isochoric_heat_capacity_J_per_K_mol_atoms": {"50 K": 4.9, "100 K": 11.0, "200 K": 18.6, "298 K": 21.6, "600 K": 24.0, "1000 K": 24.6}, "isochoric_specific_heat_at_298_K_J_per_g_K": 0.43, "mean_on_site_force_constant_N_per_m": {"Zn": 111, "Sn": 200, "Si": 235, "P": 191}, "rms_displacement_along_one_axis_at_298_K_Å": {"Zn": 0.096, "Sn": 0.083, "Si": 0.079, "P": 0.082}, "rms_displacement_along_one_axis_at_0_K_Å": {"Zn": 0.046, "Sn": 0.037, "Si": 0.048, "P": 0.047}, "rms_displacement_by_axis_at_298_K_Å": {"Zn": {"c": 0.096, "perpendicular to c": 0.096}, "Sn": {"c": 0.081, "perpendicular to c": 0.083}, "Si": {"c": 0.077, "perpendicular to c": 0.079}, "P": {"c": 0.082, "perpendicular to c": 0.082}}}, "ground_state": {"method": "r²SCAN", "program": "dft", "energy_above_hull_meV_per_atom": 9, "magnetic_order": "none"}, "notes_on_the_results": {"notes": ["The zone's boundary is listed only where a wave doubles the cell. The softest mode there has 50% of its kinetic energy on Sn, 30% on Zn and 20% on P, and moves the atoms mostly perpendicular to c."]}, "run_times": {"this_property": ["r²SCAN single point, 15 runs (8 atoms, 128 k-points): 13 to 21 s each on 4 vCPUs (AMD EPYC), summing to 4.1 min.", "r²SCAN single point, 44 runs (16 atoms, 64 k-points): 9 to 15 s each on 16 vCPUs (AMD EPYC), summing to 8.6 min.", "r²SCAN DFPT permittivity and Born charges with their ground state (8 atoms, 5×5×5 k-mesh, further k-points of its own for the field's response): 38 s on 4 vCPUs (AMD EPYC 9R45).", "phonopy, phonon spectrum and thermal properties from given force constants (8 atoms): 3 s on 4 vCPUs (AMD EPYC).", "phonopy, phonon density of states from given force constants (8 atoms): 2 s on 4 vCPUs (AMD EPYC).", "phonopy, phonon dispersion from given force constants (8 atoms): 1 s on 4 vCPUs (AMD EPYC).", "Together these used 2.6 vCPU-hours."]}}